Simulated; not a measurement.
{"formula": "Ta3AlB4", "space_group": "Pmmm", "property": "electric field gradients and quadrupole couplings", "method": {"name": "r²SCAN", "program": "dft", "known_error": "In our tests on 74 crystals, 83 quadrupole couplings of various elements lay typically 10% from the measured ones, and within 25% four times in five, though small ones can be far off."}, "notes": ["The gradients are for atoms at rest. Vzz is the tensor's principal value of largest size. A coupling is the size of eQVzz/h, for the isotope's tabulated quadrupole moment Q (Stone, IAEA, INDC(NDS)-0833, 2021). A site's number counts its element's sites in the structure's order.", "Spin–orbit coupling is left out, which can move the gradients at and beside Ta. In our tests it moved some heavy elements' by next to nothing, and Bi's in Bi₂Se₃ by over half."], "caution": "Some of these results are doubtful; see the notes after them.", "values": {"sites": {"Ta1": {"Vzz_1e21_V_per_m2": 13.0, "asymmetry": 0.26, "isotope": "181Ta", "quadrupole_coupling_size_MHz": 994, "highest_NQR_line_MHz": 212}, "Ta2": {"Vzz_1e21_V_per_m2": 8.45, "asymmetry": 0.25, "isotope": "181Ta", "quadrupole_coupling_size_MHz": 648, "highest_NQR_line_MHz": 138}, "Al": {"Vzz_1e21_V_per_m2": -0.3, "asymmetry": 0.81, "Vzz_axis": "along b", "isotope": "27Al", "quadrupole_coupling_size_MHz": 1.08, "highest_NQR_line_MHz": 0.294}, "B1": {"Vzz_1e21_V_per_m2": 0.45, "asymmetry": 0.47, "isotope": "11B", "quadrupole_coupling_size_MHz": 0.44, "highest_NQR_line_MHz": 0.228}, "B2": {"Vzz_1e21_V_per_m2": -0.37, "asymmetry": 0.41, "isotope": "11B", "quadrupole_coupling_size_MHz": 0.359, "highest_NQR_line_MHz": 0.184}}}, "structure": {"cell": {"a": 3.102, "b": 3.285, "c": 8.503}, "sites": [["Ta", "1a", 0, 0, 0], ["Ta", "2s", 0.5, 0, 0.3068], ["Al", "1g", 0, 0.5, 0.5], ["B", "2r", 0, 0.5, 0.2173], ["B", "2t", 0.5, 0.5, 0.1079]], "relaxed_in": "r²SCAN", "starting_structure": "a calculated one from the Open Quantum Materials Database"}, "ground_state": {"method": "r²SCAN", "program": "dft", "energy_above_hull_meV_per_atom": 97, "magnetic_order": "none"}, "notes_on_the_results": {"notes": ["By Löwdin's projections, Al's p orbital along the axis of Vzz holds 0.78 electrons, and the two across it 0.70 each on average. These counts move charge from anions to cations, so they compare only between sites with like neighbours, and to about 0.03 electron. In our tests an imbalance of under 0.2 electron followed the gradient poorly.", "At Ta1, Ta2, B1 and B2, a coarser mesh of k-points may change the gradient by up to a quarter, or by 0.04 × 10²¹ V/m² where it is small.", "Where the asymmetry is near 1, Vzz's sign and axis say little."]}, "run_times": {"this_property": ["r²SCAN single point with electric field gradients, 2 runs (8 atoms): 4 s (2,100 k-points) and 10 s (4,522 k-points) on 16 vCPUs (AMD EPYC).", "r²SCAN single point (8 atoms, 968 k-points): 23 s on 4 vCPUs (Intel Xeon).", "Together these used 5.3 vCPU-minutes."]}}